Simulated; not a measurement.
{"title": "Sb dissolved in Ag", "series": ["Guests in Ag, on the host's site", "Sb in elemental metals, on the host's site"], "method": "Plane-wave PAW DFT in our DFT code, in a neutral periodic cell of the ideal crystal, of fixed size, at 0 K, with no zero-point energy or spin–orbit coupling. The learned potential PET-MAD-S 1.6 proposed starting structures, and gives none of the values. r²SCAN relaxed them with quicker settings: a 2×2×2 k-mesh, a smearing of 0.2 eV, coarser grids, larger cores for a host's late metals, and plane waves that fade out around 390 eV. r²SCAN's energies are single points at those structures, on a 6×6×6 mesh (interpolated from a coarser one) with that cutoff at 450 eV and a search for lower electronic and magnetic states, and are extrapolated from a smearing of 0.1 eV to none. PBEsol, RPBE and optB86b-vdW gave single points on the coarse mesh, with spin only where r²SCAN has moments and with those structures stretched to each one's own lattice, and take r²SCAN's correction for the mesh.", "definitions": "A solution energy is that of putting one guest atom in the crystal, and is positive where that costs energy. The guest comes from rhombohedral Sb. A removed host atom joins the host. A relaxation volume is by how much the defect would swell a free crystal, from the cell's pressure. The strain energy is roughly what that swelling would take off the solution energy, and hasn't been taken off. A route's highest saddle includes the making of any vacancy, and so is its activation energy in equilibrium, along its easiest direction. Routes and sites that aren't listed aren't compared, and may be lower.", "known_errors": "These solution energies haven't been checked against measurements. In metals, solutes' activation energies by vacancies were on average 6% off the measured ones, and their differences 74%. That misses our mark for the differences. In tests, a final mesh 1.6 times as dense moved 9 solution energies by 0.03 eV on average (0.9% of their size, and 0.06 eV at most). Cells of twice the size moved 15 solution energies by 0.05 eV on average (1.4% of their size, and 0.19 eV at most). VASP in our DFT code's place moved 9 solution energies by 0.01 eV on average (0.3% of their size, and 0.03 eV at most).", "host": {"name": "Ag", "structure": "face-centred cubic", "space_group": "Fm-3m (225)", "r²SCAN lattice constants, Å": [4.105, 4.105, 4.105], "r²SCAN bulk modulus, GPa": 104, "supercell": "108 sites, at least 12.31 Å from their images"}, "sites": {"on the Ag site": {"solution energy, eV": {"r²SCAN": 0.23, "PBEsol": -0.29, "RPBE": 0.27, "optB86b-vdW": 0.08}, "agreement": "r²SCAN, PBEsol, RPBE and optB86b-vdW put it from -0.29 to 0.27 eV, a spread of 243% of r²SCAN's value, and differ on its sign.", "in r²SCAN": {"guest's nearest atoms' distances, Å": {"Ag": [2.96, 2.96, 2.96, 2.96, 2.96, 2.96, 2.96, 2.96, 2.96, 2.96, 2.96, 2.96]}, "guest's Bader charge, e": 0.05, "guest's Bader volume, Å³": 21.8, "guest's moment, μB": 0.0, "relaxation volume, Å³": 7.9, "those distances in the perfect crystal, Å": {"Ag": [2.9, 2.9, 2.9, 2.9, 2.9, 2.9, 2.9, 2.9, 2.9, 2.9, 2.9, 2.9]}, "guest's distance from the site, Å": 0.0, "largest move of a host atom, Å": 0.06, "strain energy of the fixed cell, eV": 0.01, "atoms around the guest (x y z from it, Å)": "Ag 0.00 2.09 2.09; Ag 0.00 2.09 -2.09; Ag 0.00 -2.09 -2.09; Ag 2.09 -2.09 0.00; Ag -2.09 0.00 2.09; Ag 0.00 -2.09 2.09; Ag -2.09 -2.09 0.00; Ag -2.10 0.00 -2.09; Ag 2.09 0.00 2.09; Ag 2.09 2.09 0.00; Ag 2.09 0.00 -2.09; Ag -2.10 2.09 0.00"}}}, "compared": {"each route's highest saddle over the guest on its lowest site, eV": {"by vacancies": {"r²SCAN": 1.28, "PBEsol": 1.6, "RPBE": 1.03, "optB86b-vdW": 1.45}}}, "run_times": ["r²SCAN relaxation of the perfect supercell, in our DFT code (108 atoms): 87 s on 16 vCPUs (AMD EPYC).", "r²SCAN single points at the full cutoff, on the fine mesh with a search for lower electronic states, and on the coarse mesh, in our DFT code, 2 runs (108 atoms): 44 to 49 s each on one H100.", "single points in PBEsol, RPBE, optB86b-vdW, in our DFT code, 2 runs (108 atoms): 11 to 12 s each on one H100.", "relaxations of a reference crystal or molecule in each functional, in our DFT code, 4 runs (1 to 6 atoms): 12 to 57 s each on 8 vCPUs (AMD EPYC, Intel Xeon).", "a search for single sites' forms with the learned potential PET-MAD-S 1.6, which only proposes structures (108 atoms): 88 s on 4 vCPUs (AMD EPYC).", "r²SCAN relaxations of one site, in our DFT code (108 atoms): 113 s on 8 vCPUs (AMD EPYC 9755)."]}